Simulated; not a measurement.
{"formula": "ScMo2AlC2", "space_group": "P6_3/mmc", "property": "electron–phonon coupling and superconductivity", "method": {"name": "Harmonic phonons and their coupling to the electrons by linear response in r²SCAN, without spin–orbit coupling, and then the isotropic Eliashberg equations, with an assumed μ* of 0.13, the conventional value (arXiv:cond-mat/9604124), which we take at the phonons' root mean square energy", "program": "dft", "known_error": "In our tests on 39 superconductors it gave 0.3 to 5.5 times the measured transition temperature, and typically 1.3 times, on 20 its λ was typically 1.5 times the value inferred from experiment, and a few metals that hardly superconduct, or don't, got transitions of up to 12 K."}, "notes": ["The mesh of phonons stands for a supercell 12 Å wide. The electrons' smearing of 0.4 eV, with which the phonons were calculated, can hide a weak charge-density wave. For the sums over the Fermi surface, the phonons and their coupling were interpolated onto a much denser mesh.", "Spin fluctuations are left out, and if they are strong here they would lower the transition, or remove it.", "Our own script gets the gap at 0 K, which is Δ and not 2Δ, from the isotropic transition by Mitrović's fit, the coherence length from that gap, and the penetration depth from λ and the plasma energy, as means over directions for a crystal without defects."], "caution": "Some of these results are doubtful; see the notes after them.", "structure": {"cell": {"a": 3.04, "c": 19.079}, "sites": [["Sc", "2a", 0, 0, 0], ["Mo", "4f", "1/3", "2/3", 0.1377], ["Al", "2b", 0, 0, 0.25], ["C", "4f", "1/3", "2/3", 0.5759]], "relaxed_in": "r²SCAN", "starting_structure": "a calculated one from the Open Quantum Materials Database"}, "values": {"electron_phonon_coupling_lambda": 0.61, "lambda_by_the_element_that_moves": {"Sc": 0.05, "Mo": 0.34, "Al": 0.07, "C": 0.15}, "three_lowest_branches_share_of_lambda_percent": 23, "most_strongly_coupled_share_of_the_zone_that_gives_half_of_lambda_percent": 23, "superconducting_temperature_K": 3.7, "superconducting_temperature_at_other_mu_star_K": {"0.10": 5.5, "0.16": 2.4}, "superconducting_temperature_anisotropic_K": 4.3, "superconducting_temperature_by_mcmillans_formula_K": 4.6, "superconducting_temperature_by_allen_and_dynes_formula_K": 4.7, "superconducting_gap_meV": 0.57, "gap_spread_percent": 49, "london_penetration_depth_nm": 91, "coherence_length_nm": 61, "sommerfeld_coefficient_with_phonon_enhancement_mJ_per_K2_per_mol_of_formula_units": 12, "states_of_both_spins_at_fermi_level_per_eV_per_atom": 0.52, "plasma_energy_eV": 2.8, "root_mean_square_fermi_speed_1e6_m_per_s": 0.27, "coupling_weighted_logarithmic_mean_phonon_energy_meV": 23, "coupling_weighted_root_mean_square_phonon_energy_meV": 39, "lambda_times_mean_square_phonon_energy_meV2": 920, "phonon_energy_below_which_half_of_lambda_lies_meV": 21, "highest_phonon_energy_meV": 83}, "ground_state": {"method": "r²SCAN", "program": "dft", "energy_above_hull_meV_per_atom": 3, "magnetic_order": "none"}, "notes_on_the_results": {"notes": ["The anisotropic transition temperature is from equations that let the gap vary over the Fermi surface, and follow the density of states away from the Fermi level. At a quarter of that temperature, the middle 90% of the states at the Fermi level have gaps of 0.52 to 0.84 meV, a spread of 49% of their mean.", "With an eighth of the points on the mesh for the Fermi surface, λ comes out 1% lower, and the transition 0.1 K lower. The full mesh's density of states is within 3% of the converged one. The phonons' own mesh wasn't refined. At q = (0, 0, 0.5) and q = (0.5, 0, 0.5) in the reciprocal axes of the cell that is given, where a distortion would double the primitive cell, the phonons are merely interpolated, so an instability there could be missed."]}, "run_times": {"this_property": ["r²SCAN single point, 2 runs (12 atoms): 8 s (128 k-points) and 11 s (768 k-points) on 4 vCPUs (Intel Xeon).", "r²SCAN relaxation (12 atoms, 288 k-points, 2 steps): 7 s on 16 vCPUs (Intel Xeon).", "r²SCAN DFPT electron–phonon coupling with its ground state, Boltzmann resistivity and Eliashberg equations (12 atoms, 432 k-points, 16-point q-mesh, 8,192-point fine k- and q-mesh): 28 min on 60 vCPUs (Intel Xeon).", "Together these used 28 vCPU-hours."]}}